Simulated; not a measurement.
{"formula": "Sr2NiZn3", "space_group": "Pmm2", "property": "optical response and colour of a metal", "method": {"name": "r²SCAN", "program": "dft", "known_error": "In our tests on 21 metals, its reflectance near 633 nm missed the measured one by 4 percentage points in the median, but by 19 to 28 in copper, TiN and AuAl₂, and in an earlier test by 38 in VN."}, "notes": ["The spectrum is that of independent particles, without local fields or spin–orbit coupling. The free electrons' damping isn't calculated, but taken as 0.1 eV. The transitions between bands are smeared by 0.1 eV, and their lifetimes, which would smooth peaks and dips, are left out.", "A reflectance is a flat surface's at normal incidence, and the colour is that of its mirror reflection in daylight. They and ε are means over polarisations. The film is free-standing and has that mean ε, and the sunlight is AM1.5G. The sphere is far smaller than the wavelength, and a value for a range is a mean over photon energy. The dip is the lowest clear local minimum from 390 to 750 nm, and its place is only rough.", "The lowest plasmon is taken as the first energy at which ε₁ rises through zero with an ε₂ under 2, or under 5 if that zero is sharp. The strongest peak of energy loss can lie far higher."], "structure": {"cell": {"a": 4.434, "b": 4.318, "c": 7.459}, "sites": [["Sr", "1a", 0, 0, 0], ["Sr", "1b", 0, 0.5, 0.4781], ["Ni", "1c", 0.5, 0, 0.3156], ["Zn", "1c", 0.5, 0, 0.6377], ["Zn", "1d", 0.5, 0.5, 0.167], ["Zn", "1d", 0.5, 0.5, 0.8208]], "relaxed_in": "r²SCAN", "starting_structure": "a calculated one from the Alexandria database"}, "values": {"unscreened_plasma_energy_of_free_electrons_eV": 5.08, "least_unscreened_plasma_energy_over_polarisations_eV": 4.33, "polarisation_of_plasmon_and_onset": "along b", "lowest_plasmon_eV": 5.28, "interband_onset_eV": null, "reflectance_percent": {"450 nm": 58, "550 nm": 66, "633 nm": 65, "650 nm": 65}, "permittivity_at_633_nm": {"ε1": -11, "ε2": 11}, "dip_in_reflectance": {"wavelength_nm": 420, "reflectance_percent": 55}, "interband_ε2": {"0.5 eV": 65, "0.75 eV": 29, "1 eV": 16, "1.25 eV": 21, "1.5 eV": 19, "2 eV": 11, "3 eV": 5.0, "5 eV": 2.2}, "plasmonic_quality_−ε1/ε2_at_633_nm": 0.94, "colour_CIELAB": {"L*": 85, "a*": -2, "b*": 6, "C*": 7}, "sunlight_absorbed_by_an_opaque_piece_percent": 31, "daylight_through_a_10_nm_film_percent": 38, "width_of_hyperbolic_range_eV": 0.0, "absorption_of_a_small_sphere_in_water_um2_per_um3": {"400 to 700 nm": 25, "700 to 1350 nm": 7.3}, "mean_interband_ε2_from_800_to_2500_nm": 25}, "ground_state": {"method": "r²SCAN", "program": "dft", "energy_above_hull_meV_per_atom": 59, "magnetic_order": "none"}, "notes_on_the_results": {"notes": ["The free electrons' plasma energy is 5.08 eV (4.3 along a, 5.7 along b and 5.1 along c). The plasmon is given for light polarised along b, where the crystal conducts best. With the transitions between bands, the lowest plasmon lies at 5.28 eV, where that polarisation's ε₁ rises through zero and ε₂, with the free electrons' part, is 1.8. By axis, the lowest plasmons are: none under 8 eV (a zero at 1.79 eV is too damped) along a, 5.28 eV along b and 5.35 eV along c.", "Up to 8 eV, the mean ε₂ of the transitions between bands has a local peak of 3.1 at 6.2 eV. For light polarised along b, the ε₂ of the transitions between bands is already over 1 at 0.3 eV, the lowest energy that is looked at, so no onset is given. A clear window, in which it stays under 1 just above the plasmon, is looked for only where the plasmon lies under 5 eV.", "At 633 nm, by axis, ε is 0.17 + 11i along a, −17 + 11i along b and −15 + 12i along c. Depending on the polarisation, it reflects 43% along a, 78% along b and 75% along c, a contrast of 36 points by the unrounded values.", "Between 0.5 and 5 eV, a small sphere of it in water absorbs with its most prominent peak at 4.01 eV, where its cross-section for each volume is 255 μm² per μm³ and ε is −3.3 + 1.2i for the polarisation that absorbs most. The sphere's plasmon needs ε₁ near −3.5 and a small ε₂.", "From 4.27 eV to 5.34 eV, ε₁ is negative for one polarisation and positive for another, and that is the widest of several such stretches. But to count as hyperbolic it has to be larger in size than ε₂ in both, and no such range is 0.05 eV wide. Within that stretch it comes nearest at 4.52 eV, where ε is 1.3 + 3.3i along a, −1.4 + 1.3i along b and −1.5 + 1.3i along c."]}, "run_times": {"this_property": ["r²SCAN single point with independent-particle optics (6 atoms, 392 k-points, 196-point k-mesh for the optics, 95 bands, k·p interpolation between the k-points): 67 s on 4 vCPUs (AMD EPYC)."]}}